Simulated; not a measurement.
{"formula": "MnPd4Cu2Te", "space_group": "R-3m", "property": "plasma frequency and Fermi velocity", "method": {"name": "r²SCAN", "program": "The DFT code and BoltzTraP2 26.3.1", "known_error": "In our tests on 28 metals, its plasma frequencies missed the measured ones by 13% in the median and were mostly too high, most of all in the magnets Fe and FeSn, at 1.7 and 2.6 times the measured."}, "notes": ["BoltzTraP2 interpolated the bands from 625 irreducible k-points. The sums over the Fermi surface are at 300 K, without spin–orbit coupling. The plasma frequency is Drude's, unscreened. All electrons are taken to have one mean free path λ, which isn't calculated. Correlations that make electrons heavier are left out.", "These are the figures of the magnetic order that is given, and can change much with that order.", "The remaining notes are on the crystal's structure and ground state.", "r²SCAN can give a metal moments that are too large, or that the real one lacks, and can choose the wrong order."], "caution": "The crystal's structure or ground state is in some doubt; see the notes after the results.", "structure": {"cell": {"a": 4.37, "c": 22.151}, "sites": [["Mn", "3a", 0, 0, 0], ["Pd", "6c", 0, 0, 0.1194], ["Pd", "6c", 0, 0, 0.376], ["Cu", "6c", 0, 0, 0.26], ["Te", "3b", 0, 0, 0.5]], "relaxed_in": "r²SCAN", "starting_structure": "a calculated one from the Alexandria database"}, "values": {"plasma_frequency_eV": 3.8, "rms_fermi_velocity_1e5_m_per_s": 5.04, "resistivity_times_mean_free_path_1e-16_ohm_m2": 18.2, "lowest_plasma_frequency_eV": 1.77, "highest_plasma_frequency_eV": 4.48, "resistivity_times_mean_free_path_along_best_axis_1e-16_ohm_m2": 13.3, "resistivity_times_mean_free_path_along_worst_axis_1e-16_ohm_m2": 65.6}, "ground_state": {"method": "r²SCAN", "program": "dft", "energy_above_hull_meV_per_atom": 83, "magnetic_order": "antiferromagnetic", "kind_of_order_is_decided_in_this_method": false}, "notes_on_the_results": {"notes": ["The plasma frequency is 4.48 eV in the ab plane and 1.77 along c, with a root mean square of 3.80. On their own k-mesh, these sums have 0.33 states per eV and atom at the Fermi level.", "The resistivity times λ is 13.3 × 10⁻¹⁶ Ω m² in the ab plane and 65.6 along c, with a harmonic mean of 18.2.", "The remaining notes are on the crystal's structure and ground state.", "The magnetic order is undecided, since the lowest states are too close to rank with confidence."]}, "run_times": {"this_property": ["r²SCAN single point with band energies, 12 runs (16 atoms, 432 k-points, spin-polarised): from 20 s (bands at 48 k-points) to 73 s (bands at 264 k-points) on 16 vCPUs, summing to 9.4 min.", "BoltzTraP2, band interpolation and Boltzmann transport, 4 runs (16 atoms, 18 bands): from 6 s (48 irreducible k-points) to 10 s (264 irreducible k-points) on 4 vCPUs (Intel Xeon), summing to 33 s.", "Together these used 2.5 vCPU-hours."]}}